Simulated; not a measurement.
{"formula": "TmScIn2Te4", "space_group": "P2/m", "property": "electric field gradients and quadrupole couplings", "method": {"name": "r²SCAN+rVV10", "program": "our DFT code", "known_error": "In our tests on 74 crystals, 83 quadrupole couplings of various elements lay typically 10% from the measured ones, and within 25% four times in five, though small ones can be far off."}, "notes": ["The gradients are for atoms at rest. Vzz is the tensor's principal value of largest size. A coupling is the size of eQVzz/h, for the isotope's tabulated quadrupole moment Q (Stone, IAEA, INDC(NDS)-0833, 2021). A site's number counts its element's sites in the structure's order.", "Spin–orbit coupling is left out, which can move the gradients at and beside In and Te. In our tests it moved some heavy elements' by next to nothing, and Bi's in Bi₂Se₃ by over half.", "In our tests on five metals of lanthanides with 4f in the core, each relaxed in both codes, our DFT code's and VASP's gradients at atoms other than the lanthanide and Pt differed by up to a quarter, and small ones and their asymmetries by more.", "Any hyperfine field from the 4f moments of Tm is left out.", "The remaining notes are on the crystal's structure and ground state.", "Tm is calculated as trivalent, with its 4f electrons held in the core, so their moment and levels are left out. Its PAW file is pslibrary's, regenerated with an added f projector that was set by agreement with VASP.", "The ground state's values with spin–orbit coupling are our DFT code's without it, plus the changes that VASP finds in r²SCAN, since our DFT code can't add it with our PAW files that hold 4f electrons in the core."], "caution": "Some of these results are doubtful; see the notes after them.", "structure": {"cell": {"a": 7.38, "b": 4.26, "c": 8.32, "beta": 107.16}, "sites": [["Tm", "1a", 0, 0, 0], ["Sc", "1e", 0.5, 0.5, 0], ["In", "1f", 0, 0.5, 0.5], ["In", "1g", 0.5, 0, 0.5], ["Te", "2m", 0.2694, 0, 0.7872], ["Te", "2n", 0.2459, 0.5, 0.2168]], "relaxed_in": "r²SCAN+rVV10", "starting_structure": "a calculated one from the Alexandria database"}, "values": {"sites": {"Tm": {"Vzz_1e21_V_per_m2": null}, "Sc": {"Vzz_1e21_V_per_m2": -0.55, "asymmetry": 0.14, "isotope": "45Sc", "quadrupole_coupling_size_MHz": 2.93, "highest_NQR_line_MHz": 0.627}, "In1": {"Vzz_1e21_V_per_m2": -1.14, "asymmetry": 0.25, "Vzz_axis": "at 45° to its shortest bond (to Te)", "isotope": "115In", "quadrupole_coupling_size_MHz": 21.3, "highest_NQR_line_MHz": 3.53}, "In2": {"Vzz_1e21_V_per_m2": -1.52, "asymmetry": 0.19, "Vzz_axis": "at 41° to its shortest bond (to Te)", "isotope": "115In", "quadrupole_coupling_size_MHz": 28.3, "highest_NQR_line_MHz": 4.71}, "Te1": {"Vzz_1e21_V_per_m2": 5.6, "asymmetry": 0.7}, "Te2": {"Vzz_1e21_V_per_m2": 6.22, "asymmetry": 0.53}}}, "ground_state": {"method": "r²SCAN+rVV10", "program": "our DFT code", "energy_above_hull_meV_per_atom": 26, "magnetic_order_without_4f_moments": "none"}, "notes_on_the_results": {"notes": ["In 10²¹ V/m², Vzz comes out as −1.51 (asymmetry 0.28) at Tm. That isn't given as a value, since the 4f electrons are frozen as a round shell, which leaves out their own gradient.", "By Löwdin's projections, In1's p orbital along the axis of Vzz holds 0.39 electrons, and the two across it 0.35 each on average; In2's p orbital along the axis of Vzz holds 0.42 electrons, and the two across it 0.37 each on average. These counts move charge from anions to cations, so they compare only between sites with like neighbours, and to about 0.03 electron. In our tests an imbalance of under 0.2 electron followed the gradient poorly.", "At Sc, Te1 and Te2, a coarser mesh of k-points may change the gradient by up to a quarter, or by 0.04 × 10²¹ V/m² where it is small.", "The remaining notes are on the crystal's structure and ground state.", "The ground state's bands, in r²SCAN+rVV10, touch or overlap only slightly, and that functional can close a real gap."]}, "run_times": {"this_property": ["Our DFT code, r²SCAN+rVV10 single point with electric field gradients, 2 runs (8 atoms): 40 s (756 k-points) and 67 s (1,650 k-points) on 16 vCPUs (Intel Xeon).", "Our DFT code, r²SCAN+rVV10 single point (8 atoms, 360 k-points): 31 s on 16 vCPUs (Intel Xeon).", "Together these used 37 vCPU-minutes."]}}